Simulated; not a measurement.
{"formula": "Ti3MoGa4", "space_group": "Pmn2_1", "property": "electric field gradients and quadrupole couplings", "method": {"name": "r²SCAN", "program": "dft", "known_error": "In our tests on 74 crystals, 83 quadrupole couplings of various elements lay typically 10% from the measured ones, and within 25% four times in five, though small ones can be far off."}, "notes": ["The gradients are for atoms at rest. Vzz is the tensor's principal value of largest size. A coupling is the size of eQVzz/h, for the isotope's tabulated quadrupole moment Q (Stone, IAEA, INDC(NDS)-0833, 2021). A site's number counts its element's sites in the structure's order."], "caution": "Some of these results are doubtful; see the notes after them.", "values": {"sites": {"Ti1": {"Vzz_1e21_V_per_m2": -3.66, "asymmetry": 0.8, "isotope": "49Ti", "quadrupole_coupling_size_MHz": 21.9, "highest_NQR_line_MHz": 4.37}, "Ti2": {"Vzz_1e21_V_per_m2": -0.99, "asymmetry": 0.15, "isotope": "49Ti", "quadrupole_coupling_size_MHz": 5.89, "highest_NQR_line_MHz": 1.26}, "Mo": {"Vzz_1e21_V_per_m2": -4.73, "asymmetry": 0.28, "isotope": "95Mo", "quadrupole_coupling_size_MHz": 2.52, "highest_NQR_line_MHz": 0.744}, "Ga1": {"Vzz_1e21_V_per_m2": -8.83, "asymmetry": 0.38, "Vzz_axis": "at 57° to its shortest bond (to Ti)", "isotope": "69Ga", "quadrupole_coupling_size_MHz": 36.5, "highest_NQR_line_MHz": 18.7}, "Ga2": {"Vzz_1e21_V_per_m2": -8.93, "asymmetry": 0.75, "Vzz_axis": "at 87° to its shortest bond (to Ga)", "isotope": "69Ga", "quadrupole_coupling_size_MHz": 36.9, "highest_NQR_line_MHz": 20.1}, "Ga3": {"Vzz_1e21_V_per_m2": 5.42, "asymmetry": 0.17, "Vzz_axis": "at 40° to its shortest bond (to Ga)", "isotope": "69Ga", "quadrupole_coupling_size_MHz": 22.4, "highest_NQR_line_MHz": 11.3}}}, "structure": {"cell": {"a": 8.42, "b": 5.4, "c": 5.401}, "sites": [["Ti", "2a", 0, 0.0311, 0], ["Ti", "4b", 0.25, 0.2626, 0.2802], ["Mo", "2a", 0, 0.4801, 0.554], ["Ga", "2a", 0, 0.5227, 0.0488], ["Ga", "2a", 0, 0.9861, 0.51], ["Ga", "4b", 0.2352, 0.7606, 0.2788]], "relaxed_in": "r²SCAN", "starting_structure": "a calculated one from the Alexandria database"}, "ground_state": {"method": "r²SCAN", "program": "dft", "energy_above_hull_meV_per_atom": 66, "magnetic_order": "none"}, "notes_on_the_results": {"notes": ["By Löwdin's projections, Ga1's p orbital along the axis of Vzz holds 0.95 electrons, and the two across it 0.72 each on average; Ga2's p orbital along the axis of Vzz holds 0.95 electrons, and the two across it 0.71 each on average; Ga3's p orbital along the axis of Vzz holds 0.76 electrons, and the two across it 0.87 each on average. These counts move charge from anions to cations, so they compare only between sites with like neighbours, and to about 0.03 electron. In our tests such counts followed large changes of a gradient, but not always those of about 10%.", "At Ti1, Ti2 and Mo, a coarser mesh of k-points may change the gradient by up to a quarter, or by 0.04 × 10²¹ V/m² where it is small."]}, "run_times": {"this_property": ["r²SCAN single point with electric field gradients, 2 runs (16 atoms): 29 s (392 k-points) and 37 s (720 k-points) on 16 vCPUs.", "r²SCAN single point (16 atoms, 392 k-points): 57 s on 16 vCPUs (Intel Xeon).", "Together these used 33 vCPU-minutes."]}}